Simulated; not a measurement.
{"step": "HCHO* → HCO* + H*", "face": "W(110)", "about": "Part of a network of reactions for the thermal atomic layer deposition of W on itself. The slab was cut from the crystal at rev-vdW-DF2's lattice (a = 3.172 Å), and is 6.7 Å thick, with its lowest 50% of atoms held. In rev-vdW-DF2's tests of this slab with Cl, CO and an adatom, a finer k-mesh than the energies' moved an energy of adsorption by up to 0.04 eV (2.1%), a wider cell (where the site was the same) by 0.010 eV (0.5%), and more held layers by 0.02 eV (0.8%), where the percentages are of those energies' mean size.", "method": "Plane-wave PAW DFT in our DFT code. rev-vdW-DF2 made the structures and vibrations, from starts that learned potentials proposed, and r²SCAN+rVV10, optB88-vdW and RPBE are single points on those structures. optB88-vdW is close kin to rev-vdW-DF2, so their agreement shows little, and RPBE has no dispersion, so it binds large fragments too weakly. A star marks what is adsorbed. Each fragment is alone in its cell on a clean face, where a film that grows is crowded and rough. Energies are electronic, with no zero-point energy unless they say so. The slab is W64, with its lowest 32 atoms held, in a cell of 1.14 nm² by 22.5 Å, with a dipole correction. Its k-mesh is 3×3 for structures and 3×3 for energies, which are extrapolated from a Gaussian smearing of 0.2 eV. Each energy had a search for lower electronic states. rev-vdW-DF2's also tested for a magnet, and the other methods have spin only where it found one. Wavenumbers are with the slab held still, so by the reduced mass the stretch of a bond to one of its atoms is too low, by up to about half where that atom is much the lighter. Reactants and products are each at their lowest found, and apart, from runs that aren't among those timed here. Free molecules and solids were relaxed in rev-vdW-DF2 too, in cells and meshes of their own, and each method has one cutoff for them and the slab. Atoms count as bonded within 1.22 times the sum of their covalent radii plus 0.1 Å, and hollows of different stacking aren't told apart.", "search": "The learned potential PET-MAD began 18 scans and 40 guesses with the bonds half made, and refined the lowest, which it also tried at 24 other places. Another learned potential climbed from 32 copies of the lowest tops. DFT tried 3 of the lowest paths, and a lower one may exist. Moves between sites and conformers are taken to be faster than the step. One calculator jumped between all these structures, which is the likely cause of any warning on its trajectory's energy.", "known_errors": ["Against 15 barriers of small molecules on Ru, Rh, Ir and NiAl, derived from measurements (three are those of functionals that match molecular beams, one of them RPBE), the mean absolute error was 0.41 eV (46% of the mean size) in rev-vdW-DF2, 0.50 (55%) in r²SCAN+rVV10, 0.35 (39%) in optB88-vdW and 0.16 (18%) in RPBE. On average rev-vdW-DF2 put the 7 from the gas 0.56 eV (77%) too low, the 5 splittings on the surface 0.29 eV (31%) too low and the 3 recombinations 0.28 eV (22%) too high. In rev-vdW-DF2, 29 differences between them of over 0.2 eV (0.87 on average) were 58% off, and 86% had the right sign. So rev-vdW-DF2 missed our pass mark (0.2 eV and 25%, with differences under 50% off and 85% right in sign). RPBE met it. Trends between faces are barely tested. No measured case had a halogen, a precursor or a large ligand, or was on Mo or a silicide.", "A random 162 steps were searched again on PET-MAD alone, about three times as hard and from another seed. In rev-vdW-DF2 its top was over 0.1 eV lower (about 14% of a typical barrier) in 24, and that much higher in 11. Only 10 of the lower ones were converged saddles that lead to the products, and those were at most 0.5 eV lower.", "As a test of the program alone, VASP made r²SCAN+rVV10 single points on the same structures for 1099 steps of smaller fragments without spin. Its barriers differed from our DFT code's by a mean 0.004 eV (0.6% of their mean size), and by at most 0.03."], "outcome": "The top is a saddle that was converged on DFT's forces, with a negative curvature along its mode. DFT relaxations from its two sides gave the structures before and after it. Those could stop at 0.05 eV/Å, so either may be a shelf and no true minimum.", "top_above_the_reactants_eV": {"rev-vdW-DF2": 0.33, "r²SCAN+rVV10": 0.34, "optB88-vdW": 0.37, "RPBE": 0.35, "range": "0.04 eV, 12% of their mean size (0.04 eV without RPBE)"}, "top_above_the_free_molecule_eV": {"rev-vdW-DF2": -2.14, "r²SCAN+rVV10": -2.51, "optB88-vdW": -2.01, "RPBE": -1.32, "range": "1.19 eV, 60% of their mean size (0.50 eV without RPBE)", "signs": "agree"}, "reaction_energy_eV": {"rev-vdW-DF2": -0.59, "r²SCAN+rVV10": -0.68, "optB88-vdW": -0.57, "RPBE": -0.58, "range": "0.11 eV, 18% of their mean size (0.11 eV without RPBE)", "signs": "agree"}, "rates": {"about": "By transition-state theory, at kT/h over the highest in free energy of the top and the two sides, with no tunnelling, diffusion or count of equivalent paths. Where two fragments meet, a constant is per site, and is to be multiplied by both coverages. The adsorbate's atoms vibrate harmonically on a rigid slab, with imaginary modes and those under 50 cm⁻¹ raised to that, which understates the entropy of what is loosely bound.", "°C": [200, 300, 400], "forward": {"rev-vdW-DF2_zero_point_change_to_the_top_eV": -0.12, "rev-vdW-DF2_prefactor_over_the_top_at_300_°C_per_s": "9.0e+12", "log10_rate_constant_per_s": {"rev-vdW-DF2": [10.6, 11.1, 11.4], "r²SCAN+rVV10": [10.5, 11.0, 11.4], "optB88-vdW": [10.2, 10.7, 11.1], "RPBE": [10.5, 10.9, 11.3], "range": [0.4, 0.4, 0.3], "range_without_RPBE": [0.4, 0.4, 0.3]}}, "backward": {"rev-vdW-DF2_zero_point_change_to_the_top_eV": -0.01, "rev-vdW-DF2_prefactor_over_the_top_at_300_°C_per_s": "1.2e+13", "log10_rate_constant_per_s": {"rev-vdW-DF2": [3.3, 5.0, 6.3], "r²SCAN+rVV10": [2.3, 4.2, 5.6], "optB88-vdW": [3.2, 5.0, 6.2], "RPBE": [3.3, 5.0, 6.3], "range": [1.0, 0.8, 0.7], "range_without_RPBE": [1.0, 0.8, 0.7]}}, "from_the_gas": {"about": "Of an ideal gas that is trapped at every collision, and then either leaves or takes this step, on 15 sites a nm².", "collisions_per_site_and_s_at_10_Pa": [15000.0, 13000.0, 12000.0], "log10_chance_per_collision": {"rev-vdW-DF2": [0.0, 0.0, 0.0], "r²SCAN+rVV10": [0.0, 0.0, 0.0], "optB88-vdW": [0.0, 0.0, 0.0], "RPBE": [0.0, 0.0, 0.0], "range": [0.0, 0.0, 0.0], "range_without_RPBE": [0.0, 0.0, 0.0]}}}, "in_rev-vdW-DF2": {"apart": {"HCHO*": "C to 3 W; H to 1 W; O to 2 W", "HCO*": "C to 3 W; O to 2 W", "H*": "H to 3 W"}, "along_the_path": {"before": {"eV_against_the_top_on_the_structures_mesh": -0.34, "parting_C1–H3_Å": 1.15, "bonded": "C to 3 W; H to 1 W; O to 2 W"}, "top": {"eV_against_the_top_on_the_structures_mesh": 0.0, "parting_C1–H3_Å": 1.61, "bonded": "C to 3 W; H to 1 W; O to 2 W"}, "after": {"eV_against_the_top_on_the_structures_mesh": -0.87, "parting_C1–H3_Å": 2.73, "bonded": "C to 3 W; H to 2 W; O to 2 W"}}, "at_the_top": {"bonds_to_the_slab_Å": {"C1–W(s)": [2.18, 2.41, 2.45], "H3–W(s)": [1.8], "O4–W(s)": [2.09, 2.18]}, "own_bonds_Å": {"C1–H2": 1.1, "C1–O4": 1.43}, "bader_charge_e": -1.23, "bader_charges_e": {"C1": -0.1, "H2": 0.08, "H3": -0.15, "O4": -1.05}, "work_function_eV": {"clean": 5.02, "with_it": 4.84}, "d_band_centre_of_the_bonded_atoms_when_clean_eV": 0.0, "largest_move_of_a_slab_atom_Å": 0.11, "wavenumbers_cm-1": "936i 189 250 328 421 515 679 803 882 1176 1704 2979", "structure_Å": "C1 0.00 0.00 1.60; H2 -0.44 0.26 2.58; H3 1.43 0.71 1.78; O4 0.51 -1.34 1.63; W(s) -1.64 0.87 0.06; W(s) -0.80 -1.71 0.05; W(s) 1.12 1.00 0.02; W(s) 1.99 -1.73 0.07"}}, "notes": ["No barrier was sought between the gas and its adsorbed state."], "run_times": ["a search for a fragment's poses with the learned potential PET-MAD (68 atoms): 62 s on 16 vCPUs (Intel Xeon).", "a search for a step's saddles with the learned potential PET-MAD (68 atoms): 451 s on 16 vCPUs (AMD EPYC).", "rev-vdW-DF2 search for a saddle and its ends in our DFT code, with the learned potential PET-MAD choosing the steps, 2 runs (68 atoms): 453 to 899 s each on 16 vCPUs (AMD EPYC).", "rev-vdW-DF2 relaxation of a slab in our DFT code (64 atoms): 78 s on 16 vCPUs (Intel Xeon).", "rev-vdW-DF2 single point on a slab in our DFT code, with a search for lower electronic states, 3 runs (64 to 68 atoms): 35 to 522 s each on 16 vCPUs (AMD EPYC, Intel Xeon).", "r²SCAN+rVV10 single point on a slab in our DFT code, with a search for lower electronic states, 2 runs (64 to 68 atoms): 148 to 196 s each on 16 vCPUs (AMD EPYC, Intel Xeon).", "optB88-vdW single point on a slab in our DFT code, with a search for lower electronic states, 2 runs (64 to 68 atoms): 52 to 75 s each on 16 vCPUs (AMD EPYC).", "RPBE single point on a slab in our DFT code, with a search for lower electronic states, 2 runs (64 to 68 atoms): 36 to 88 s each on 16 vCPUs (AMD EPYC, Intel Xeon).", "searches for saddles and their ends with a learned potential, and not DFT (68 atoms): 18 s on one shared H100.", "rev-vdW-DF2 force constants of an adsorbate by finite differences in our DFT code (68 atoms): 1,026 s on 16 vCPUs (Intel Xeon)."]}